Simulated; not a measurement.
{"formula": "Sr(SCN)2", "space_group": "C2/c", "property": "infrared spectrum", "method": {"name": "r²SCAN, from the harmonic vibrations at Γ and the Born charges", "program": "dft", "known_error": "In our tests of r²SCAN on 200 measured infrared and Raman lines of 41 crystals, half of the frequencies were within 1.6% and nine in ten within 7%, soft ones worst, but no intensity was compared with a measurement."}, "notes": ["By symmetry, the optical modes are 10Ag + 11Bg, seen in Raman spectra alone; and 9Au + 9Bu, seen in infrared spectra alone.", "Only a few kinds of bond are examined in naming a mode's motion, so it may also stretch others.", "The lines are at their harmonic, transverse frequencies. Stability away from Γ wasn't calculated. Intensities are areas, averaged over directions and for a mole of the formula as it's written. A relative one has the largest as 100, and is null where symmetry forbids the line. Brackets give the direction of the field that is absorbed. Only the main shares of the kinetic energy are given.", "The remaining notes are on the crystal's structure and ground state.", "The gap in r²SCAN is typically 20 to 30% too narrow, by our tests."], "structure": {"cell": {"a": 10.012, "b": 6.613, "c": 8.127, "beta": 90.42}, "sites": [["Sr", "4e", 0, 0.095, 0.25], ["C", "8f", 0.1182, 0.3594, 0.8957], ["N", "8f", 0.0592, 0.2187, 0.9467], ["S", "8f", 0.2012, 0.4502, 0.3228]], "relaxed_in": "r²SCAN", "starting_structure": "a measured one from the Crystallography Open Database"}, "values": {"infrared_active_lines": 18, "strongest_line_cm-1": 2099, "its_intensity_km_per_mol": 1422, "total_intensity_km_per_mol": 2957, "highest_polar_longitudinal_frequency_cm-1": 2133, "lines": [{"frequency_cm-1": 52, "symmetry": "Bg", "relative_intensity": null, "raman_active": true, "kinetic_energy": "Sr 76%, S 21%"}, {"frequency_cm-1": 54, "symmetry": "Bu (⊥ b)", "relative_intensity": 0, "raman_active": false, "kinetic_energy": "S 67%, Sr 27%"}, {"frequency_cm-1": 64, "symmetry": "Ag", "relative_intensity": null, "raman_active": true, "kinetic_energy": "S 77%", "motion": "shifts SCN groups"}, {"frequency_cm-1": 77, "symmetry": "Bg", "relative_intensity": null, "raman_active": true, "kinetic_energy": "S 89%", "motion": "shifts SCN groups"}, {"frequency_cm-1": 82, "symmetry": "Au (∥ b)", "relative_intensity": 0, "raman_active": false, "kinetic_energy": "S 91%", "motion": "shifts SCN groups"}, {"frequency_cm-1": 86, "symmetry": "Ag", "relative_intensity": null, "raman_active": true, "kinetic_energy": "Sr 62%, S 31%"}, {"frequency_cm-1": 109, "symmetry": "Bg", "relative_intensity": null, "raman_active": true, "kinetic_energy": "N 45%, S 34%, C 18%", "motion": "shifts SCN groups"}, {"frequency_cm-1": 124, "symmetry": "Bu (⊥ b)", "relative_intensity": 9, "raman_active": false, "kinetic_energy": "Sr 48%, N 28%"}, {"frequency_cm-1": 124, "symmetry": "Au (∥ b)", "relative_intensity": 0, "raman_active": false, "kinetic_energy": "S 47%, N 31%, C 22%", "motion": "shifts SCN groups"}, {"frequency_cm-1": 138, "symmetry": "Bg", "relative_intensity": null, "raman_active": true, "kinetic_energy": "Sr 58%, N 27%"}, {"frequency_cm-1": 141, "symmetry": "Bu (⊥ b)", "relative_intensity": 2, "raman_active": false, "kinetic_energy": "S 51%, N 20%, C 17%", "motion": "shifts SCN groups"}, {"frequency_cm-1": 144, "symmetry": "Ag", "relative_intensity": null, "raman_active": true, "kinetic_energy": "N 43%, S 34%, C 19%", "motion": "shifts SCN groups"}, {"frequency_cm-1": 151, "symmetry": "Ag", "relative_intensity": null, "raman_active": true, "kinetic_energy": "N 58%, S 28%", "motion": "turns SCN groups"}, {"frequency_cm-1": 158, "symmetry": "Au (∥ b)", "relative_intensity": 13, "raman_active": false, "kinetic_energy": "Sr 51%, S 23%"}, {"frequency_cm-1": 161, "symmetry": "Bg", "relative_intensity": null, "raman_active": true, "kinetic_energy": "S 61%, Sr 27%"}, {"frequency_cm-1": 166, "symmetry": "Ag", "relative_intensity": null, "raman_active": true, "kinetic_energy": "S 74%", "motion": "shifts SCN groups"}, {"frequency_cm-1": 177, "symmetry": "Bg", "relative_intensity": null, "raman_active": true, "kinetic_energy": "S 35%, Sr 28%, N 21%", "motion": "shifts SCN groups"}, {"frequency_cm-1": 188, "symmetry": "Bu (⊥ b)", "relative_intensity": 0, "raman_active": false, "kinetic_energy": "S 54%, N 38%", "motion": "turns SCN groups"}, {"frequency_cm-1": 192, "symmetry": "Bg", "relative_intensity": null, "raman_active": true, "kinetic_energy": "N 67%, C 25%"}, {"frequency_cm-1": 196, "symmetry": "Au (∥ b)", "relative_intensity": 0, "raman_active": false, "kinetic_energy": "S 51%, N 45%", "motion": "turns SCN groups"}, {"frequency_cm-1": 203, "symmetry": "Bu (⊥ b)", "relative_intensity": 8, "raman_active": false, "kinetic_energy": "N 57%, C 21%, Sr 20%", "motion": "turns SCN groups"}, {"frequency_cm-1": 218, "symmetry": "Ag", "relative_intensity": null, "raman_active": true, "kinetic_energy": "N 65%, C 23%"}, {"frequency_cm-1": 242, "symmetry": "Au (∥ b)", "relative_intensity": 2, "raman_active": false, "kinetic_energy": "N 69%, C 28%", "motion": "turns SCN groups"}, {"frequency_cm-1": 489, "symmetry": "Bu (⊥ b)", "relative_intensity": 2, "raman_active": false, "kinetic_energy": "C 71%, N 23%", "motion": "bends SCN groups"}, {"frequency_cm-1": 491, "symmetry": "Bg", "relative_intensity": null, "raman_active": true, "kinetic_energy": "C 71%, N 24%", "motion": "bends SCN groups"}, {"frequency_cm-1": 497, "symmetry": "Au (∥ b)", "relative_intensity": 0, "raman_active": false, "kinetic_energy": "C 73%, N 19%", "motion": "bends SCN groups"}, {"frequency_cm-1": 501, "symmetry": "Bu (⊥ b)", "relative_intensity": 3, "raman_active": false, "kinetic_energy": "C 70%, N 26%", "motion": "bends SCN groups"}, {"frequency_cm-1": 504, "symmetry": "Ag", "relative_intensity": null, "raman_active": true, "kinetic_energy": "C 71%, N 25%", "motion": "bends SCN groups"}, {"frequency_cm-1": 505, "symmetry": "Au (∥ b)", "relative_intensity": 0, "raman_active": false, "kinetic_energy": "C 68%, N 29%", "motion": "bends SCN groups"}, {"frequency_cm-1": 508, "symmetry": "Ag", "relative_intensity": null, "raman_active": true, "kinetic_energy": "C 74%, N 18%", "motion": "bends SCN groups"}, {"frequency_cm-1": 508, "symmetry": "Bg", "relative_intensity": null, "raman_active": true, "kinetic_energy": "C 71%, N 23%", "motion": "bends SCN groups"}, {"frequency_cm-1": 811, "symmetry": "Au (∥ b)", "relative_intensity": 0, "raman_active": false, "kinetic_energy": "S 42%, N 39%, C 19%", "motion": "stretches C–S"}, {"frequency_cm-1": 811, "symmetry": "Bu (⊥ b)", "relative_intensity": 0, "raman_active": false, "kinetic_energy": "S 42%, N 39%, C 19%", "motion": "stretches C–S"}, {"frequency_cm-1": 814, "symmetry": "Ag", "relative_intensity": null, "raman_active": true, "kinetic_energy": "S 41%, N 39%, C 20%", "motion": "stretches C–S"}, {"frequency_cm-1": 815, "symmetry": "Bg", "relative_intensity": null, "raman_active": true, "kinetic_energy": "S 41%, N 39%, C 20%", "motion": "stretches C–S"}, {"frequency_cm-1": 2085, "symmetry": "Ag", "relative_intensity": null, "raman_active": true, "kinetic_energy": "C 61%, N 39%", "motion": "stretches C–N"}, {"frequency_cm-1": 2089, "symmetry": "Bg", "relative_intensity": null, "raman_active": true, "kinetic_energy": "C 61%, N 38%", "motion": "stretches C–N"}, {"frequency_cm-1": 2094, "symmetry": "Bu (⊥ b)", "relative_intensity": 66, "raman_active": false, "kinetic_energy": "C 61%, N 38%", "motion": "stretches C–N"}, {"frequency_cm-1": 2099, "symmetry": "Au (∥ b)", "relative_intensity": 100, "raman_active": false, "kinetic_energy": "C 61%, N 38%", "motion": "stretches C–N"}]}, "ground_state": {"method": "r²SCAN", "program": "dft", "energy_above_hull_meV_per_atom": 144, "magnetic_order": "none"}, "notes_on_the_results": {"notes": ["The Born charges, as means over directions and each element's atoms, are 2.74 for Sr, 0.93 for C, −1.46 for N and −0.83 for S. A line's dipole needn't follow from the mean Born charges, since their principal values run from −0.03 to 2.82 for C, from −2.72 to −0.63 for N and from −1.50 to −0.23 for S."]}, "run_times": {"this_property": ["r²SCAN DFPT Γ-point phonons, permittivity and Born charges with their ground state (14 atoms, 45 k-points, further k-points of its own for the field's response): 19 s on 16 vCPUs (AMD EPYC)."]}}